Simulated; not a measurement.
{"material": "amorphous SiO₂/largely crystalline HfO₂ with an oxide layer of 75% Tc and 25% Na", "family": "dipole layers between amorphous silica and largely crystalline hafnia", "design": {"dopant": "Na", "codopant": "Tc", "share": 75}, "added_cations_1e14_per_cm2": {"Na": 1.81, "Tc": 5.44}, "method": "Learned potentials made this structure. NEP89 quenched the two films, and PET-MAD relaxed them, and then, with every mass set to 25 u, melted the middle of the stack at 5000 K, held it at 3200 K for 4.5 ps, cooled it to 1400 K in 9 ps and then to 100 K, and relaxed it. r²SCAN at 500 eV (PAW, Γ point, dipole correction) then relaxed it for up to 12 steps, towards 0.12 eV/Å. Atoms tagged 0 stayed where the potentials put them, and those tagged 2 moved as one body. The undoped stacks' and crystalline oxides' values were calculated beforehand in the DFT code, with the same PAW files. A threshold shift is the vacuum step of a blank, which is the same stack with a layer of HfO₂, less this stack's. In trials with Tc alone, no chain of bonds joined the silica to the hafnia in 8 of 11 cells. The shift of such a cell is that of two separate faces with the oxide between them, and not of a bonded gate stack.", "check_against_measurements": "This method missed its check: for six elements, differences between mean shifts were 0.32 V off, where 0.25 was allowed and predicting no change gives 0.44. That supports a large change's direction, and not its size. The other quantities are unchecked. No measured shift was compared for Na. No measured shift was compared for Tc.", "limits": "There is no silicon channel, gate metal or fixed charge, and the layer was put at the interface by hand. The potentials have no explicit long-range electrostatics. PET-MAD's energies favour large dipoles more than r²SCAN's do, so it probably exaggerates differences between layers. The slab's free faces can set its gap. The melt's height is fixed by an assumed volume for each oxide, which the added thickness mostly repeats.", "note": "This is one small glass. Its step scatters from glass to glass by 0.6 to 1.2 V, depending on the layer, so only the mean of many is a prediction. A state's shares are as the DFT code divides it among the atoms, and another division would give other shares.", "zero_of_the_shifts": "The blank only adds HfO₂ to HfO₂, which should shift nothing, yet its vacuum step lies 0.26 ± 0.05 V from that of the stack with no layer, for an unknown cause. So the zero of these shifts is unsure by about that much, and those from the blank were mostly more negative than the measured ones.", "r2SCAN": {"vacuum_step_hafnia_less_silica_eV": 0.585, "slab_gap_eV": 1.863, "highest_filled_state_shares": {"Si": 0.0, "O": 0.95, "Hf": 0.05, "Tc": 0.0, "Na": 0.0}, "lowest_empty_state_shares": {"Si": 0.0, "O": 0.48, "Hf": 0.02, "Tc": 0.5, "Na": 0.0}, "threshold_shift_V": -2.363, "largest_force_left_eV_per_angstrom": 0.486, "dopants": {"Na": {"effective_coordination_number": 4.6, "oxygen_bond_angstrom": 2.427, "share_of_its_oxygens_on_Si": 0.6, "share_of_its_oxygens_on_Hf": 0.4}, "Tc": {"effective_coordination_number": 3.94, "oxygen_bond_angstrom": 1.723, "share_of_its_oxygens_on_Si": 0.04, "share_of_its_oxygens_on_Hf": 0.52}}, "Si_O_Si_bridges": 48, "oxygens_on_one_Si": 1, "O_O_bonds": 0}, "structure_from_the_learned_potentials": {"cell_angstrom": [10.5, 10.5, 31.0], "elements": "Si O O Si O O O O O O O O O O Si O O O O Si O Si O Si O O O Si O O Si O Si Si O O O O O Si O O Si Si Si Si Si O O O O O O Si Si O O O Si Si Si Si O O O O O O Si Si O O O O O Hf O O Hf Hf O O O Hf Hf O Hf O Hf O O Hf O O O O O O O O O O Hf Hf O Hf O Hf Hf Hf O O Hf O O O O O O O O Hf O O O O O O Hf O O Hf O Hf Hf O Hf O Hf Hf Hf O O O Tc Tc O Tc O O Na O O Tc O O O O Tc Tc O O O O O O O O O O O O O Na", "tags": "011000001100101101111111010100100110011011101011111001101100001100000110122221121212221222111222221221211121111121112211121121211222111122212122111111111111111111111111111111", "positions_angstrom": [[5.218, 5.362, 7.797], [1.184, 6.034, 11.329], [8.093, 3.892, 9.059], [4.324, 3.213, 5.909], [1.137, 1.319, 5.724], [6.629, 0.207, 5.927], [0.399, 10.289, 7.878], [4.559, 6.758, 7.238], [2.584, 4.465, 9.644], [2.627, 1.069, 12.43], [2.836, 3.386, 5.267], [2.194, 7.564, 6.454], [0.824, 8.104, 9.722], [7.838, 1.337, 8.044], [1.59, 3.28, 9.134], [9.424, 6.155, 9.823], [4.456, 1.588, 6.037], [9.043, 9.235, 9.624], [6.086, 6.894, 11.496], [9.23, 1.591, 11.831], [5.498, 5.49, 9.387], [4.469, 9.78, 9.247], [3.828, 0.372, 10.245], [6.378, 2.598, 11.691], [0.028, 6.51, 5.306], [9.445, 10.5, 12.055], [10.154, 7.907, 7.459], [0.079, 6.999, 10.686], [5.563, 3.87, 5.032], [4.366, 4.037, 7.331], [1.65, 2.227, 11.826], [4.326, 9.26, 6.086], [7.028, 4.199, 5.734], [9.408, 4.813, 8.888], [9.702, 7.858, 11.747], [3.38, 8.829, 8.45], [7.637, 2.713, 5.942], [5.456, 8.797, 10.074], [5.152, 1.713, 12.251], [1.472, 2.885, 6.003], [3.833, 5.704, 11.514], [7.333, 9.156, 11.659], [5.823, 8.535, 11.794], [0.607, 7.782, 6.136], [2.433, 5.002, 11.186], [0.201, 0.11, 6.257], [8.881, 9.199, 11.31], [6.04, 4.199, 11.701], [0.118, 2.217, 12.381], [7.833, 2.25, 12.406], [4.641, 9.605, 12.31], [1.792, 2.91, 7.595], [9.182, 0.542, 5.946], [5.367, 5.53, 11.042], [7.905, 2.29, 9.321], [9.522, 5.233, 7.356], [6.522, 2.154, 10.131], [1.663, 2.061, 10.191], [10.381, 8.952, 8.692], [7.81, 1.194, 6.442], [5.103, 0.162, 6.479], [3.623, 8.076, 7.025], [0.132, 3.916, 9.336], [9.139, 1.776, 10.221], [5.194, 0.178, 8.086], [0.514, 9.245, 5.422], [6.644, 5.122, 7.029], [0.252, 3.848, 5.53], [9.777, 5.136, 5.768], [4.072, 0.551, 11.845], [2.206, 3.722, 12.145], [8.309, 4.967, 5.047], [5.542, 7.884, 16.529], [5.419, 8.485, 24.143], [5.42, 5.766, 23.958], [1.922, 7.02, 25.54], [1.921, 5.767, 23.958], [6.048, 2.231, 15.748], [8.799, 0.686, 21.743], [5.417, 1.765, 25.532], [8.732, 9.983, 20.093], [3.667, 0.472, 25.896], [4.772, 10.137, 15.079], [7.168, 9.603, 24.429], [0.169, 4.358, 24.446], [1.916, 3.24, 24.15], [2.552, 10.183, 18.057], [7.165, 2.912, 25.966], [8.916, 1.765, 25.534], [8.918, 3.243, 24.153], [0.082, 4.8, 22.345], [2.004, 0.873, 21.824], [3.802, 1.779, 22.535], [7.168, 8.167, 25.962], [1.912, 0.517, 23.945], [8.923, 5.771, 23.965], [8.915, 0.518, 23.945], [1.921, 8.487, 24.142], [0.181, 0.025, 22.07], [0.166, 2.912, 25.968], [5.417, 0.514, 23.944], [3.307, 6.681, 21.428], [3.668, 4.355, 24.439], [2.008, 4.745, 21.706], [1.581, 7.904, 19.628], [1.642, 6.194, 18.333], [3.67, 8.169, 25.961], [8.885, 5.865, 21.84], [10.152, 8.65, 19.321], [5.252, 5.984, 21.777], [2.368, 1.498, 17.122], [7.118, 6.976, 22.084], [5.419, 7.019, 25.541], [6.026, 8.13, 13.596], [9.387, 7.645, 21.05], [1.676, 2.753, 21.298], [7.165, 0.47, 25.901], [3.672, 5.724, 25.913], [3.586, 6.184, 18.152], [2.793, 7.552, 13.895], [4.29, 3.502, 17.41], [3.67, 9.603, 24.425], [7.806, 7.754, 18.788], [7.431, 9.735, 22.311], [7.17, 5.724, 25.919], [0.596, 9.924, 18.152], [8.92, 8.49, 24.151], [8.66, 2.347, 20.644], [5.273, 7.011, 18.512], [5.419, 3.239, 24.147], [0.177, 5.724, 25.922], [1.915, 1.765, 25.533], [2.672, 3.432, 15.045], [7.249, 3.753, 20.244], [7.409, 8.457, 20.788], [9.152, 4.8, 17.303], [0.17, 9.605, 24.427], [0.164, 0.47, 25.902], [8.922, 7.022, 25.547], [3.347, 8.543, 20.633], [7.168, 4.357, 24.444], [5.384, 7.885, 20.468], [3.666, 2.913, 25.962], [0.174, 8.168, 25.96], [1.693, 2.91, 16.295], [5.522, 2.35, 17.342], [6.717, 5.789, 17.583], [5.94, 8.941, 15.176], [3.948, 8.79, 18.634], [4.846, 0.834, 17.839], [7.235, 7.46, 9.347], [5.37, 2.727, 20.655], [2.488, 0.045, 20.042], [8.412, 6.309, 17.485], [7.168, 4.502, 22.187], [3.901, 4.452, 22.351], [6.997, 1.802, 22.487], [0.289, 8.453, 14.523], [5.392, 1.494, 21.889], [1.74, 7.914, 15.161], [1.403, 5.104, 19.892], [1.34, 4.172, 17.457], [2.46, 9.128, 16.209], [8.663, 5.095, 19.987], [5.412, 0.094, 20.939], [6.878, 2.875, 18.361], [0.229, 2.426, 15.637], [3.311, 9.634, 22.291], [1.476, 6.491, 16.144], [5.752, 5.373, 19.945], [8.473, 7.037, 15.982], [10.156, 7.016, 18.147], [7.389, 9.727, 15.469], [10.441, 3.38, 19.593]]}, "structure_after_r2SCAN": {"cell_angstrom": [10.5, 10.5, 31.0], "elements": "Si O O Si O O O O O O O O O O Si O O O O Si O Si O Si O O O Si O O Si O Si Si O O O O O Si O O Si Si Si Si Si O O O O O O Si Si O O O Si Si Si Si O O O O O O Si Si O O O O O Hf O O Hf Hf O O O Hf Hf O Hf O Hf O O Hf O O O O O O O O O O Hf Hf O Hf O Hf Hf Hf O O Hf O O O O O O O O Hf O O O O O O Hf O O Hf O Hf Hf O Hf O Hf Hf Hf O O O Tc Tc O Tc O O Na O O Tc O O O O Tc Tc O O O O O O O O O O O O O Na", "tags": "011000001100101101111111010100100110011011101011111001101100001100000110122221121212221222111222221221211121111121112211121121211222111122212122111111111111111111111111111111", "positions_angstrom": [[5.218, 5.362, 7.797], [1.185, 6.017, 11.297], [8.097, 3.892, 9.057], [4.324, 3.213, 5.909], [1.137, 1.319, 5.724], [6.629, 0.207, 5.927], [0.399, 10.289, 7.878], [4.559, 6.758, 7.238], [2.598, 4.468, 9.625], [2.62, 1.048, 12.41], [2.836, 3.386, 5.267], [2.194, 7.564, 6.454], [0.833, 8.103, 9.707], [7.838, 1.337, 8.044], [1.597, 3.28, 9.139], [9.431, 6.161, 9.813], [4.456, 1.588, 6.037], [9.054, 9.24, 9.623], [6.122, 6.881, 11.437], [9.235, 1.604, 11.828], [5.494, 5.464, 9.378], [4.474, 9.777, 9.248], [3.827, 0.373, 10.23], [6.369, 2.587, 11.688], [0.028, 6.51, 5.306], [9.45, 10.513, 12.041], [10.154, 7.907, 7.459], [0.091, 7.002, 10.679], [5.563, 3.87, 5.032], [4.366, 4.037, 7.331], [1.664, 2.232, 11.837], [4.326, 9.26, 6.086], [7.028, 4.199, 5.734], [9.414, 4.811, 8.891], [9.716, 7.863, 11.736], [3.38, 8.829, 8.45], [7.637, 2.713, 5.942], [5.463, 8.789, 10.056], [5.146, 1.698, 12.234], [1.472, 2.885, 6.003], [3.84, 5.73, 11.494], [7.34, 9.153, 11.63], [5.834, 8.517, 11.796], [0.607, 7.782, 6.136], [2.449, 5.007, 11.169], [0.201, 0.11, 6.257], [8.891, 9.204, 11.315], [6.025, 4.187, 11.69], [0.123, 2.236, 12.364], [7.831, 2.255, 12.39], [4.639, 9.589, 12.267], [1.792, 2.91, 7.595], [9.182, 0.542, 5.946], [5.374, 5.523, 11.033], [7.904, 2.291, 9.325], [9.522, 5.233, 7.356], [6.52, 2.149, 10.125], [1.672, 2.067, 10.195], [10.381, 8.952, 8.692], [7.81, 1.194, 6.442], [5.103, 0.162, 6.479], [3.623, 8.076, 7.025], [0.139, 3.918, 9.327], [9.142, 1.781, 10.215], [5.194, 0.178, 8.086], [0.514, 9.245, 5.422], [6.644, 5.122, 7.029], [0.252, 3.848, 5.53], [9.777, 5.136, 5.768], [4.065, 0.537, 11.836], [2.238, 3.727, 12.124], [8.309, 4.967, 5.047], [5.02, 7.593, 16.269], [4.814, 8.226, 23.846], [4.815, 5.507, 23.662], [1.317, 6.762, 25.244], [1.316, 5.508, 23.662], [5.46, 2.106, 15.452], [8.181, 0.414, 21.453], [4.812, 1.506, 25.235], [8.118, 9.722, 19.764], [3.062, 0.213, 25.6], [4.609, 9.971, 14.956], [6.563, 9.344, 24.132], [-0.436, 4.099, 24.149], [1.311, 2.982, 23.853], [2.096, 10.162, 17.819], [6.56, 2.654, 25.669], [8.311, 1.506, 25.238], [8.314, 2.985, 23.857], [-0.514, 4.578, 22.017], [1.39, 0.641, 21.57], [3.18, 1.517, 22.273], [6.563, 7.908, 25.666], [1.307, 0.258, 23.648], [8.318, 5.513, 23.668], [8.31, 0.26, 23.649], [1.316, 8.228, 23.845], [-0.431, -0.274, 21.716], [-0.438, 2.653, 25.671], [4.812, 0.256, 23.648], [2.705, 6.442, 21.158], [3.064, 4.096, 24.142], [1.409, 4.522, 21.367], [0.954, 7.623, 19.532], [1.067, 6.088, 18.082], [3.065, 7.91, 25.664], [8.27, 5.621, 21.548], [9.672, 8.525, 19.116], [4.616, 5.739, 21.512], [1.35, 1.684, 17.345], [6.498, 6.711, 21.783], [4.815, 6.76, 25.244], [6.016, 8.087, 13.531], [8.738, 7.381, 20.708], [1.046, 2.507, 21.041], [6.56, 0.212, 25.605], [3.067, 5.465, 25.617], [2.978, 6.02, 17.926], [1.907, 7.925, 13.587], [3.741, 3.528, 17.014], [3.065, 9.345, 24.128], [6.887, 7.381, 18.516], [6.831, 9.47, 22.01], [6.565, 5.465, 25.622], [0.198, 9.556, 17.788], [8.315, 8.231, 23.854], [8.061, 2.055, 20.321], [4.774, 6.673, 18.293], [4.814, 2.981, 23.85], [-0.428, 5.466, 25.625], [1.31, 1.506, 25.236], [2.015, 2.734, 14.778], [6.64, 3.464, 20.01], [6.793, 8.191, 20.487], [8.635, 4.556, 17.11], [-0.434, 9.347, 24.13], [-0.441, 0.212, 25.605], [8.317, 6.763, 25.25], [2.756, 8.318, 20.347], [6.564, 4.099, 24.147], [4.748, 7.628, 20.183], [3.062, 2.654, 25.666], [-0.431, 7.909, 25.664], [0.911, 2.799, 16.06], [4.846, 2.261, 17.005], [6.125, 5.379, 17.286], [5.732, 8.756, 15.172], [3.284, 8.646, 18.323], [3.971, 0.814, 17.468], [7.254, 7.489, 9.369], [4.751, 2.486, 20.422], [1.864, -0.162, 19.795], [7.793, 6.007, 17.283], [6.589, 4.223, 21.91], [3.282, 4.193, 22.049], [6.418, 1.526, 22.203], [-0.453, 8.909, 14.532], [4.782, 1.238, 21.644], [1.088, 8.412, 14.978], [0.867, 4.79, 19.494], [0.78, 4.402, 16.733], [1.993, 9.732, 15.698], [8.021, 4.824, 19.701], [4.789, -0.148, 20.677], [6.182, 2.597, 18.096], [-0.587, 2.336, 15.467], [2.708, 9.38, 22.011], [1.008, 7.072, 16.086], [5.129, 5.091, 19.684], [7.83, 6.755, 15.78], [9.414, 6.899, 17.974], [7.102, 9.48, 15.816], [9.862, 3.088, 19.408]]}, "run_times": ["melt and quench of 2 cells with the learned potential PET-MAD, 64 runs (174 atoms): 2,402 to 5,936 s each on 4 vCPUs (AMD EPYC, Intel Xeon).", "r²SCAN relaxation, 128 runs (174 atoms): 200 to 1,229 s each on 16 vCPUs (AMD EPYC, Intel Xeon).", "HSE06 single point, 3 runs (174 atoms): 1,116 to 1,695 s each on 16 vCPUs (Intel Xeon)."]}